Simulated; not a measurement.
{"formula": "ZnFe4F12", "space_group": "C2/m", "property": "band gap and magnetic moments under pressure", "method": {"name": "r²SCAN+U (U = 2.5 eV on Fe), from cells of slightly less and more volume with the shape and atoms relaxed, at 0 K", "program": "dft", "known_error": "In our tests of r²SCAN on nine mostly stiff crystals without moments, the gap's dE/d ln V was on average 1.0 eV from the measured one and its dE/dP 7 meV per GPa, though a soft crystal's error per GPa can be many times that, and those tests say nothing of a magnet's slopes."}, "notes": ["The remaining notes are on the crystal's structure and ground state.", "In our tests on five chlorides and bromides, the gap in r²SCAN with a U was up to 1.5 eV too narrow. We have tested no fluoride, whose gap may be several eV too narrow.", "r²SCAN+U can choose the wrong magnetic order, or give one to a crystal that really has none."], "structure": {"cell": {"a": 10.426, "b": 7.648, "c": 7.387, "beta": 130.47}, "sites": [["Zn", "2a", 0, 0, 0], ["Fe", "4e", 0.25, 0.25, 0], ["Fe", "4f", 0.25, 0.25, 0.5], ["F", "4i", 0.2263, 0, 0.0805], ["F", "4i", 0.2986, 0, 0.5065], ["F", "8j", 0.0215, 0.2032, 0.203], ["F", "8j", 0.1958, 0.195, 0.6956]], "relaxed_in": "r²SCAN+U (U = 2.5 eV on Fe)", "starting_structure": "a calculated one from the Alexandria database"}, "values": {"gap_slope_with_pressure_meV_per_GPa": -31.7, "gap_slope_with_log_volume_eV": 2.07, "least_direct_gap_slope_with_log_volume_eV": 2.02, "log_moment_slope_with_log_volume": 0.06, "hydrostatic_bulk_modulus_GPa": 65.3}, "ground_state": {"method": "r²SCAN+U", "program": "dft", "energy_above_hull_meV_per_atom": 56, "band_gap_eV": 0.99, "magnetic_order": "antiferromagnetic"}, "notes_on_the_results": {"notes": ["With 2% less and more volume (steps of 0.02 in ln V), and the shape and atoms relaxed, in the same magnetic order, the pressure changes by +1.37 and −1.24 GPa, which is a bulk modulus of 65.3 GPa. Each 1% of volume changes a by 0.48%, b by 0.30% and c by 0.23%, and the angles too.", "The r²SCAN+U gap changes by −38 meV when squeezed and by +45 meV when stretched, so dE/d ln V is 2.07 eV and dE/dP is −31.7 meV per GPa.", "The least direct gap changes by −37 meV when squeezed and by +44 meV when stretched, so its dE/d ln V is 2.02 eV and its dE/dP is −30.9 meV per GPa.", "The integral of the spin density's size, which is 1.01 μB per atom, changes by −0.11% when squeezed and by +0.11% when stretched, so d ln m/d ln V is 0.06."]}, "run_times": {"this_property": ["r²SCAN+U relaxation in a fixed cell, 7 runs (34 atoms, 90 k-points, spin-polarised): from 47 s (2 steps) to 2.5 min (6 steps) on 16 vCPUs (AMD EPYC), summing to 11 min.", "r²SCAN+U single point with band energies, 3 runs (34 atoms, 90 k-points, spin-polarised): from 43 s (bands at 35 k-points) to 83 s (bands at 37 k-points) on 16 vCPUs (AMD EPYC), summing to 2.9 min.", "Together these used 3.7 vCPU-hours."]}}